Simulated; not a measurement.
{"formula": "Hg0.371Mg0.629Te", "space_group": "F-43m", "property": "random alloy", "of": {"alloy": "Hg1-xMgxTe", "x": 0.629}, "method": {"name": "r²SCAN+rVV10 on a special quasirandom cell of 70 atoms, at 0 K and without the entropy of mixing; the gap is HSE06's without spin–orbit coupling, self-consistent on one k-point, plus what a dense mesh adds in the end members, and with degenerate band edges averaged", "program": "The DFT code, and icet 4.0 for the arrangement", "known_error": "In our tests on 14 alloys of tetrahedral semiconductors, the gap (with spin–orbit coupling, where that was calculated) was on average 0.2 eV narrower than the measured one (mostly at low temperature); outside the nitrides the bowing was on average 0.1 eV off, and usually too small; and six alloys' interaction parameters lay on average 0.03 eV from those fitted to phase diagrams, usually above."}, "notes": ["The gap with spin–orbit coupling is HSE06's, less the 0.25 eV that the coupling takes from the end members' gaps in r²SCAN+rVV10, in proportion.", "HgTe's gap counts as negative, since its bands are inverted.", "The distances are means over each shared site's 4 nearest atoms.", "The formation energy is relative to hcp Mg, solid Hg and trigonal Te."], "values": {"band_gap_eV": 1.8, "band_gap_with_spin_orbit_eV": 1.55, "gap_type": "direct", "valence_top_at": "Γ", "conduction_bottom_at": "Γ", "bowing_at_this_x_eV": 1.1, "end_members_gaps_in_this_structure_eV": {"HgTe": -0.09, "MgTe": 3.33}, "mixing_energy_meV_per_atom": 10.8, "interaction_parameter_eV_per_shared_site": 0.092, "formation_energy_eV_per_atom": -0.696, "density_g_per_cm3": 5.33, "volume_Å3_per_atom": 33.86, "volume_above_vegards_law_percent": -0.1, "mean_nearest_neighbour_distances_Å": {"Hg–Te": 2.83, "Mg–Te": 2.78}}, "structure": {"cell": {"a": 6.471}, "sites": [[{"Hg": 0.371, "Mg": 0.629}, "4a", 0, 0, 0], ["Te", "4c", 0.25, 0.25, 0.25]], "relaxed_in": "r²SCAN+rVV10", "starting_structure": "one between the relaxed HgTe and MgTe, both begun in the structure of HgTe, which is a measured one from the Crystallography Open Database"}, "ground_state": {"method": "r²SCAN+rVV10", "program": "dft", "energy_above_hull_meV_per_atom": 11}, "notes_on_the_results": {"notes": ["The structure is the supercell's average, in HgTe's symmetry, and the atoms lie up to 0.07 Å from its sites. A learned potential took the relaxation's first steps, and DFT finished it."]}, "run_times": {"this_property": ["r²SCAN+rVV10 single point, 4 runs (2 atoms): from 4 s to 6 s (both of those: 9×9×9 k-mesh, spin-polarised, light settings) on 4 vCPUs (AMD EPYC), summing to 21 s.", "r²SCAN+rVV10 relaxation, 2 runs (2 atoms): 9 s (11×11×11 k-mesh, 5 steps) and 10 s (15×15×15 k-mesh, 2 steps) on 4 vCPUs (AMD EPYC).", "r²SCAN+rVV10 single point with band energies, 3 runs (2 atoms, 9×9×9 k-mesh): from 4 s (bands at 2 k-points) to 10 s (bands at 332 k-points) on 4 vCPUs (AMD EPYC), summing to 20 s.", "r²SCAN+rVV10 single point with density of states (2 atoms, 2,000 k-points): 6 s on 4 vCPUs (AMD EPYC).", "r²SCAN+rVV10+SOC single point with density of states (2 atoms, 2,000 k-points): 9 s on 16 vCPUs (AMD EPYC).", "r²SCAN+rVV10+SOC single point with band energies (2 atoms, 2,000 k-points, bands at 8 k-points): 12 s on 4 vCPUs (AMD EPYC).", "The learned potential PET-MAD, first guess at the structure, which DFT may not use (2 atoms): 10 s on 4 vCPUs (AMD EPYC).", "r²SCAN+rVV10 single point, 4 runs (2 atoms): from 4 s (8×8×8 k-mesh) to 10 s (280 k-points) on 4 vCPUs (AMD EPYC), summing to 28 s.", "r²SCAN+rVV10 relaxation (2 atoms, 5×5×5 k-mesh, 4 steps): 7 s on 4 vCPUs (AMD EPYC).", "r²SCAN+rVV10 relaxation (70 atoms, 2×2×2 k-mesh, 4 steps): 1.8 min on 16 vCPUs (AMD EPYC).", "r²SCAN+rVV10 single point with band energies, 4 runs (2 atoms): from 4 s to 5 s (both of those: 35 k-points, bands at 2 k-points) on 4 vCPUs (AMD EPYC), summing to 19 s.", "r²SCAN+rVV10 single point with band energies (70 atoms, 1 k-point, bands at 1 k-point): 24 s on 16 vCPUs (AMD EPYC).", "The learned potential PET-MAD, relaxations of the shaken end members, with the choice of their supercell (70 atoms): 57 s on 4 vCPUs (AMD EPYC).", "HSE06 single point with band energies, 4 runs (2 atoms, bands at 2 k-points): from 5 s (4×4×4 k-mesh) to 12 s (6×6×6 k-mesh) on 16 vCPUs (AMD EPYC), summing to 34 s.", "icet and the learned potential PET-MAD, search for a special quasirandom structure, and its relaxation to start DFT from (70 atoms): 43 s on 4 vCPUs (AMD EPYC).", "r²SCAN+rVV10+SOC single point with band energies, 2 runs (2 atoms, 35 k-points, bands at 2 k-points): 7 to 9 s each on 4 vCPUs (AMD EPYC).", "HSE06 single point with unfolded bands (70 atoms, 1 k-point, bands at 1 k-point): 10 min on 32 vCPUs (AMD EPYC).", "Together these used 6.6 vCPU-hours.", "Of these, the runs added for a random alloy's supercell (methods run: r²SCAN+rVV10, a learned potential, HSE06, r²SCAN+rVV10+SOC) used 6.5 vCPU-hours.", "A calculation may also rest on runs that weren't added for it.", "Its runs, timed or not, include those on its pure end members."]}}